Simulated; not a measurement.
{"material": "amorphous Al₀.₈Ca₀.₂O₀.₈₅N₀.₃₇ on 4H-SiC", "family": "amorphous insulators on GaN and silicon carbide", "design": {"channel": "4H-SiC", "host": "Al", "guest": "Ca", "share": 0.2, "nitrogen": 0.3}, "what": "one cell of amorphous Al₀.₈Ca₀.₂O₀.₈₅N₀.₃₇", "formula": "Al44Ca11N20O47", "method": "Quenched from the melt with the learned potential PET-MAD, which also gave the vibrations, and relaxed with its cell in r²SCAN (our DFT code). The gap with vibrations is from one snapshot, so its difference from the gap at rest is noisy. A gap is at Γ. It passes over one filled level for every 20 anions, and up to as many empty ones that are spread over fewer than ten atoms. The optical permittivity is from r²SCAN in VASP.", "check_against_measurements": {"summary": "Barriers for holes were compared with 18 photoemission values from three groups, mostly of simple oxides on GaN. A change of insulator within one group's values was 0.63 eV off, against 1.03 eV for predicting no change, but among the metal oxides alone it was hardly better than predicting no change. Barriers for electrons failed the same check (1.6 eV off, no better than no change), and oxynitrides, the interface's own dipole and the other properties are unchecked.", "properties": {"barrier for holes": {"bar": "missed, with an error in a change of 0.63 eV, where 0.5 was allowed and predicting no change gives 1.03", "least_change_taken_as_resolved": "0.65 eV"}}, "failed": {"barrier for electrons": "an error in a change of 1.63 eV, against a bar of 0.50 and 1.60 for predicting no change"}}, "known_limit": "Against 12 measured cases on GaN and SiC, ten of this method's conduction edges were within about 0.8 eV, as often high as low. MgO's was about 3 eV too low, and that of an oxide of Al and Ti 1.5 eV too high. So a change in the barrier for electrons between insulators was no better than predicting none.", "caveats": ["By our own rule, a cell is partly crystallised if its cations' strongest Bragg peak is over half a perfect crystal's. Glassy ones have 0.15 to 0.4 of it, and some lie between.", "The hybrid's gaps of these glasses can miss those of real films by about 2 eV either way. Silica's is 9.9 eV against a measured 8.9 (Afanas'ev and Stesmans, 2000), and MgO's barriers on GaN are 2.3 eV for holes and 0.1 for electrons, against a measured 1.2 and 2.8 (Supardan and colleagues, 2019)."], "quench_ps": 13.8, "partly_crystallised": false, "gap_ev": {"r2scan": 3.043, "hse06": 3.84, "dielectric_dependent_pbe0": 5.028, "dielectric_dependent_pbe0_with_vibrations": 5.047}, "cations": {"Al": {"anions_around": 4.114, "median_bond_angstrom": 1.818}, "Ca": {"anions_around": 5.909, "median_bond_angstrom": 2.466}}, "largest_force_left_ev_angstrom": 0.038, "structure_from_learned_potential": {"lattice_angstrom": [[11.478, 0.0, 0.0], [0.0, 11.478, 0.0], [0.0, 0.0, 11.478]], "sites_fractional": [["Ca", 0.4286, 0.1015, 0.7516], ["O", 0.1286, 0.6401, 0.2875], ["N", 0.5577, 0.6431, 0.7513], ["O", 0.8695, 0.5045, 0.1067], ["Al", 0.5222, 0.5307, 0.8585], ["O", 0.1367, 0.8643, 0.1422], ["O", 0.492, 0.8846, 0.7403], ["Al", 0.3945, 0.8457, 0.6235], ["Al", 0.7972, 0.8029, 0.2797], ["Al", 0.4735, 0.1967, 0.2626], ["Ca", 0.9503, 0.9557, 0.0784], ["O", 0.3437, 0.8811, 0.3453], ["O", 0.9097, 0.2684, 0.0136], ["Al", 0.934, 0.1042, 0.6264], ["O", 0.1784, 0.7042, 0.933], ["Al", 0.2378, 0.6047, 0.6883], ["N", 0.1488, 0.612, 0.5282], ["Ca", 0.3281, 0.6891, 0.3811], ["N", 0.612, 0.8561, 0.2549], ["Al", 0.8664, 0.1789, 0.8969], ["O", 0.2842, 0.4826, 0.3503], ["N", 0.8564, 0.2062, 0.7342], ["O", 0.8192, 0.9656, 0.2877], ["Al", 0.1614, 0.2689, 0.6465], ["O", 0.8498, 0.6482, 0.9065], ["N", 0.063, 0.3915, 0.2021], ["Al", 0.999, 0.6565, 0.3991], ["O", 0.2566, 0.4996, 0.8148], ["O", 0.2945, 0.259, 0.7209], ["N", 0.6056, 0.2149, 0.6084], ["Al", 0.8548, 0.6521, 0.0605], ["Al", 0.261, 0.9128, 0.067], ["O", 0.7445, 0.7918, 0.7401], ["O", 0.917, 0.5308, 0.3637], ["Al", 0.9794, 0.9388, 0.8102], ["Al", 0.2627, 0.9723, 0.4343], ["Ca", 0.804, 0.4277, 0.9361], ["N", 0.915, 0.7235, 0.5329], ["Al", 0.181, 0.4962, 0.2419], ["O", 0.2287, 0.0651, 0.0655], ["Al", 0.0474, 0.488, 0.072], ["Ca", 0.5683, 0.0307, 0.5394], ["N", 0.4742, 0.0991, 0.9589], ["Ca", 0.4843, 0.3568, 0.5446], ["Al", 0.3342, 0.3636, 0.8237], ["N", 0.9164, 0.954, 0.6661], ["Al", 0.3317, 0.3781, 0.0998], ["O", 0.1301, 0.9152, 0.4989], ["Al", 0.0688, 0.7406, 0.1907], ["O", 0.9133, 0.1479, 0.481], ["Al", 0.6143, 0.1492, 0.0192], ["Al", 0.6109, 0.5753, 0.3576], ["Ca", 0.5394, 0.6217, 0.1116], ["O", 0.4087, 0.9219, 0.1271], ["O", 0.9876, 0.8338, 0.9182], ["N", 0.7957, 0.7795, 0.1204], ["Al", 0.1677, 0.9889, 0.6302], ["Al", 0.1943, 0.1382, 0.2056], ["O", 0.2024, 0.0785, 0.3442], ["O", 0.6508, 0.5562, 0.9408], ["O", 0.3584, 0.53, 0.5903], ["O", 0.5887, 0.2365, 0.1453], ["O", 0.5914, 0.5318, 0.5087], ["O", 0.3113, 0.3001, 0.9622], ["Al", 0.267, 0.5828, 0.9531], ["Al", 0.0208, 0.6857, 0.9046], ["O", 0.8506, 0.3727, 0.5272], ["N", 0.2275, 0.5053, 0.0857], ["O", 0.0961, 0.129, 0.6392], ["Al", 0.6093, 0.7965, 0.4235], ["Ca", 0.005, 0.3301, 0.4087], ["O", 0.4911, 0.6418, 0.2972], ["Al", 0.6374, 0.8925, 0.793], ["Al", 0.8909, 0.3437, 0.6679], ["Al", 0.835, 0.4588, 0.2518], ["N", 0.4819, 0.7624, 0.5178], ["O", 0.4701, 0.4393, 0.1156], ["O", 0.0475, 0.3623, 0.7006], ["N", 0.5378, 0.0655, 0.3253], ["Ca", 0.9986, 0.0087, 0.373], ["O", 0.8592, 0.4745, 0.7417], ["O", 0.9338, 0.0472, 0.9106], ["Al", 0.2227, 0.8158, 0.8319], ["Al", 0.346, 0.1627, 0.0292], ["O", 0.1346, 0.9245, 0.7663], ["Al", 0.4445, 0.7539, 0.8349], ["Al", 0.8237, 0.8426, 0.6029], ["O", 0.4175, 0.6243, 0.9388], ["N", 0.6801, 0.4846, 0.2519], ["O", 0.5219, 0.3171, 0.3456], ["Al", 0.2366, 0.4826, 0.4927], ["O", 0.0201, 0.4868, 0.9241], ["N", 0.3297, 0.9918, 0.5864], ["N", 0.5898, 0.8366, 0.9444], ["O", 0.6818, 0.0229, 0.095], ["N", 0.3328, 0.8751, 0.925], ["O", 0.9569, 0.7742, 0.2959], ["O", 0.7033, 0.8879, 0.5103], ["N", 0.3343, 0.2297, 0.1804], ["Al", 0.9643, 0.2687, 0.1589], ["Al", 0.6943, 0.178, 0.7349], ["Al", 0.4655, 0.9274, 0.2685], ["Al", 0.4643, 0.9411, 0.9796], ["N", 0.0687, 0.6417, 0.7517], ["O", 0.6542, 0.0338, 0.7534], ["O", 0.7191, 0.6933, 0.3802], ["O", 0.7074, 0.2077, 0.9066], ["N", 0.3147, 0.7409, 0.7216], ["O", 0.1849, 0.3414, 0.5151], ["O", 0.0366, 0.1369, 0.1939], ["Al", 0.6687, 0.8623, 0.0844], ["Al", 0.5747, 0.3792, 0.2105], ["O", 0.8543, 0.3028, 0.2663], ["Ca", 0.7954, 0.5579, 0.5397], ["Al", 0.6742, 0.0089, 0.2555], ["Al", 0.0136, 0.4946, 0.7745], ["Al", 0.0448, 0.6987, 0.6106], ["Al", 0.7064, 0.6693, 0.8361], ["Ca", 0.7381, 0.2461, 0.4359], ["Al", 0.5, 0.6241, 0.6002], ["O", 0.0142, 0.6558, 0.0736], ["O", 0.4804, 0.3962, 0.81]]}, "structure_after_r2scan": {"lattice_angstrom": [[10.96, -0.001, -0.02], [-0.001, 11.999, 0.105], [-0.02, 0.105, 11.547]], "sites_fractional": [["Ca", 0.4257, 0.1064, 0.7464], ["O", 0.1594, 0.65, 0.2483], ["N", 0.6041, 0.6076, 0.7194], ["O", 0.8622, 0.4991, 0.0981], ["Al", 0.545, 0.5404, 0.8507], ["O", 0.1102, 0.8692, 0.1369], ["O", 0.4946, 0.8639, 0.7467], ["Al", 0.3951, 0.8384, 0.6286], ["Al", 0.7861, 0.7859, 0.2677], ["Al", 0.4833, 0.1924, 0.2557], ["Ca", 0.9615, 0.0088, 0.1011], ["O", 0.3534, 0.8823, 0.3525], ["O", 0.9095, 0.2422, 0.0241], ["Al", 0.934, 0.1079, 0.6215], ["O", 0.1922, 0.6888, 0.9306], ["Al", 0.2505, 0.606, 0.7245], ["N", 0.1162, 0.6138, 0.4935], ["Ca", 0.317, 0.698, 0.3719], ["N", 0.6209, 0.8621, 0.2604], ["Al", 0.8696, 0.1664, 0.8973], ["O", 0.2896, 0.4902, 0.3596], ["N", 0.8581, 0.1974, 0.7352], ["O", 0.8421, 0.9572, 0.2683], ["Al", 0.1691, 0.2758, 0.6462], ["O", 0.8718, 0.6528, 0.8838], ["N", 0.0595, 0.404, 0.2097], ["Al", 0.9715, 0.6528, 0.4119], ["O", 0.2823, 0.4971, 0.8308], ["O", 0.3117, 0.2741, 0.7182], ["N", 0.5905, 0.2141, 0.6118], ["Al", 0.8343, 0.6364, 0.0352], ["Al", 0.2455, 0.9224, 0.0777], ["O", 0.7484, 0.8062, 0.7527], ["O", 0.9016, 0.5282, 0.3685], ["Al", 0.9896, 0.9474, 0.7997], ["Al", 0.2748, 0.9736, 0.4374], ["Ca", 0.7883, 0.4015, 0.9429], ["N", 0.8951, 0.7141, 0.5541], ["Al", 0.1932, 0.5058, 0.2401], ["O", 0.2096, 0.0703, 0.0734], ["Al", 0.0463, 0.4908, 0.0738], ["Ca", 0.5697, 0.0337, 0.5369], ["N", 0.4657, 0.1023, 0.9587], ["Ca", 0.4587, 0.3494, 0.527], ["Al", 0.3553, 0.3639, 0.8311], ["N", 0.922, 0.961, 0.6567], ["Al", 0.3321, 0.3702, 0.0933], ["O", 0.1343, 0.9298, 0.4994], ["Al", 0.0572, 0.7359, 0.1791], ["O", 0.8987, 0.1507, 0.4798], ["Al", 0.6138, 0.1452, 0.0206], ["Al", 0.5967, 0.5803, 0.3484], ["Ca", 0.5515, 0.6138, 0.1076], ["O", 0.3988, 0.9411, 0.136], ["O", 0.0344, 0.8211, 0.8651], ["N", 0.7698, 0.7502, 0.113], ["Al", 0.1753, 0.0012, 0.6268], ["Al", 0.1993, 0.145, 0.2158], ["O", 0.2216, 0.0795, 0.3465], ["O", 0.676, 0.5757, 0.9402], ["O", 0.3417, 0.5445, 0.6046], ["O", 0.5973, 0.2365, 0.1404], ["O", 0.5673, 0.5223, 0.4902], ["O", 0.3054, 0.295, 0.9591], ["Al", 0.2856, 0.5776, 0.9624], ["Al", 0.0331, 0.6771, 0.8953], ["O", 0.8447, 0.3716, 0.536], ["N", 0.2339, 0.4953, 0.0841], ["O", 0.1055, 0.1403, 0.6253], ["Al", 0.6086, 0.796, 0.431], ["Ca", 0.0026, 0.3504, 0.4109], ["O", 0.4813, 0.6527, 0.279], ["Al", 0.6361, 0.898, 0.8053], ["Al", 0.8863, 0.3354, 0.6744], ["Al", 0.8307, 0.4645, 0.2485], ["N", 0.4771, 0.7525, 0.5215], ["O", 0.475, 0.4322, 0.106], ["O", 0.049, 0.353, 0.7077], ["N", 0.5495, 0.0666, 0.321], ["Ca", 0.9991, 0.0214, 0.3835], ["O", 0.8507, 0.4538, 0.7561], ["O", 0.9305, 0.0326, 0.9106], ["Al", 0.2001, 0.8294, 0.84], ["Al", 0.334, 0.1637, 0.0276], ["O", 0.1546, 0.9648, 0.7714], ["Al", 0.4262, 0.7791, 0.8627], ["Al", 0.8237, 0.8451, 0.6093], ["O", 0.4369, 0.6355, 0.9284], ["N", 0.6695, 0.4913, 0.2464], ["O", 0.5273, 0.3074, 0.3399], ["Al", 0.2255, 0.4995, 0.4965], ["O", 0.0168, 0.455, 0.9334], ["N", 0.3467, 0.9895, 0.5863], ["N", 0.5744, 0.8536, 0.9523], ["O", 0.6861, 0.0203, 0.0937], ["N", 0.3171, 0.8785, 0.941], ["O", 0.9462, 0.7495, 0.2936], ["O", 0.7024, 0.8881, 0.5114], ["N", 0.3362, 0.2293, 0.1762], ["Al", 0.9633, 0.2798, 0.167], ["Al", 0.6875, 0.1728, 0.7348], ["Al", 0.4713, 0.9343, 0.2704], ["Al", 0.4532, 0.9541, 0.9889], ["N", 0.0791, 0.6066, 0.7488], ["O", 0.6406, 0.0337, 0.753], ["O", 0.7091, 0.6905, 0.3805], ["O", 0.706, 0.1988, 0.9042], ["N", 0.3001, 0.752, 0.7329], ["O", 0.1915, 0.3568, 0.5209], ["O", 0.0371, 0.1558, 0.2172], ["Al", 0.6645, 0.8617, 0.0851], ["Al", 0.578, 0.3759, 0.2069], ["O", 0.8437, 0.3135, 0.2668], ["Ca", 0.7686, 0.5441, 0.5567], ["Al", 0.6899, 0.0051, 0.2545], ["Al", 0.0118, 0.4733, 0.7879], ["Al", 0.0365, 0.6701, 0.6148], ["Al", 0.7316, 0.6643, 0.8067], ["Ca", 0.7274, 0.2543, 0.4371], ["Al", 0.4995, 0.6156, 0.5929], ["O", 0.0064, 0.6515, 0.0599], ["O", 0.507, 0.4018, 0.8424]]}, "run_times": ["r²SCAN and HSE06 on the channel's crystal in our DFT code (8 atoms): 8 s on 16 vCPUs (Intel Xeon).", "melt, quench and vibrations of the glass with PET-MAD, 6 runs (122 atoms): 1,854 to 3,709 s each on 4 vCPUs (AMD EPYC).", "r²SCAN relaxation of the glass in our DFT code, 6 runs (122 atoms): 168 to 503 s each on 16 vCPUs (AMD EPYC, Intel Xeon).", "levels of the glass in our DFT code, once with HSE06 and twice with dielectric-dependent PBE0, 6 runs (122 atoms): 201 to 718 s each on 16 vCPUs (Intel Xeon).", "melt and quench of the insulator on the channel with PET-MAD, 10 runs (298 atoms): 1,309 to 1,564 s each on 16 vCPUs (AMD EPYC).", "r²SCAN relaxation of the stack in our DFT code, 10 runs (394 atoms): 174 to 1,010 s each on 16 vCPUs (AMD EPYC, Intel Xeon)."]}